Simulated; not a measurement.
{"fragment": "Ir(acac)(CO)2", "formula": "IrC7H7O4", "covered_by": "O*, 8 in the cell, or 5.0 a nm²", "abbreviations": {"acac": "acetylacetonate, C5H7O2"}, "face": "Ir(111)", "about": "Part of a network of reactions for the thermal atomic layer deposition of Ir on itself. The slab was cut from the crystal at rev-vdW-DF2's lattice (a = 3.859 Å), and is 11.1 Å thick, with its lowest 67% of atoms held. In rev-vdW-DF2's tests of this slab with Cl, CO and an adatom, a finer k-mesh than the energies' moved an energy of adsorption by up to 0.02 eV (1.0%), a wider cell (where the site was the same) by 0.05 eV (2.3%), and more held layers by 0.06 eV (2.9%), where the percentages are of those energies' mean size.", "method": "Plane-wave PAW DFT in our DFT code. rev-vdW-DF2 made the structures and vibrations, from starts that learned potentials proposed, and r²SCAN+rVV10, optB88-vdW and RPBE are single points on those structures. optB88-vdW is close kin to rev-vdW-DF2, so their agreement shows little. RPBE has no dispersion, so it binds large fragments too weakly, to the slab and to each other. A star marks what is adsorbed. Energies are electronic, with no zero-point energy unless they say so. PET-MAD ran with D3 dispersion. The slab is Ir150, with its lowest 100 atoms held, in a cell of 1.61 nm² by 30 Å, with a dipole correction. Its k-mesh is 2×2 shifted for structures and 3×3 shifted for energies, which are extrapolated from a Gaussian smearing of 0.2 eV. Each energy had a search for lower electronic states. rev-vdW-DF2's also tested for a magnet, and the other methods have spin only where it found one. In a bond or a structure the slab's atoms are marked (s) and the layer's (l), and z is from the slab's highest atom under the layer alone. Atoms count as bonded within 1.22 times the sum of their covalent radii plus 0.1 Å, and hollows of different stacking aren't told apart. Wavenumbers are with the slab held still, so by the reduced mass the stretch of a bond to one of its atoms is too low, by up to about half where that atom is much the lighter. The layer is held still too, so the stretch of a heavy atom's bond to one of its light atoms can be several times too low. The layer's copies are spectators, and whatever the equation names is added to them. Every structure has that same count, which stay whole on the slab but are arranged anew, and its energy is taken against the layer alone, as its own search arranged it, which needn't be the lowest way. What is added can squeeze the spectators into the rest of a small cell, which can cost more than on a wide face at this coverage. Only a metal atom that is added, bare or in a complex, may bond to spectators, and not if one of its ligands is their like. Any other bond to one counts as another species, and so as another step. Whether such a layer would form, or last at a process's temperature, isn't tested here.", "the_layer_alone_in_rev-vdW-DF2": {"copies_by_their_bonds": {"O to 3 Ir": 8}}, "known_errors": ["Against 9 binding energies of H, O and small molecules on Ru, Rh and Ir, derived from measurements, the mean absolute error was 0.33 eV (29% of the mean size) in rev-vdW-DF2, 0.49 (43%) in r²SCAN+rVV10, 0.33 (29%) in optB88-vdW and 0.29 (25%) in RPBE. In rev-vdW-DF2, all of them were too strong. RPBE's error is mostly that of NH₃ and two alkanes, which it binds too weakly or not at all. In rev-vdW-DF2, 7 differences between them of over 0.2 eV (0.61 on average) were 25% off, and 100% had the right sign. So rev-vdW-DF2 missed our pass mark (0.2 eV and 25%, with differences under 50% off and 85% right in sign). Trends between faces are barely tested. No measured case had a halogen, a precursor or a large ligand, or was on Mo or a compound.", "In all 26 whole reactions that were checked against tabulated enthalpies (of metal halides, carbonyls and RuO₄), all four methods put the way from the gaseous precursor to the film too far uphill, by a mean 1.6 to 1.9 eV a molecule (47% to 57% of the mean size). Their spread doesn't show this error, and how it's shared among the steps is unknown.", "That check is of clean faces. Among spectators only two values were checked, water's binding among O on Ru and CO's barrier to burning among O on Rh (with 0.44 of a layer, against the measured 0.5), and the mean absolute error was 0.18 eV (20% of the mean size) in rev-vdW-DF2, 0.33 (37%) in r²SCAN+rVV10, 0.18 (21%) in optB88-vdW and 0.27 (30%) in RPBE. These are too few for a pass.", "A lower arrangement may exist. A fragment that is no step's reactant has seldom had such a start.", "Of 161 random states and tops on covered faces, a search twice as long from another seed found one lower by over 0.1 eV for 29 (18%), by 1.12 eV at most, and only a higher one for 25. It found one for 1 of the 2 that had none.", "In 14 random cases with no spin in the narrower cells, VASP's r²SCAN+rVV10 gave the saddles' heights over their two ends within 0.008 eV of this program's on average (1.0% of their mean size), and 0.04 eV at worst."], "search": "The learned potential PET-MAD relaxed 56 starts, and then 32 changes to the lowest. The starts brought the free molecule down onto the layer or into a hole in it, or took its poses from the clean face, so a lower form may lie behind a barrier. Another learned potential relaxed the lowest again. DFT relaxed 5 of the proposed structures.", "reaction": "Ir(acac)(CO)2(g) → Ir(acac)(CO)2*", "its_energy_eV": {"covered": {"rev-vdW-DF2": -2.49, "r²SCAN+rVV10": -3.12, "optB88-vdW": -2.53, "RPBE": -0.3, "range": "2.82 eV, 134% of their mean size (0.63 eV without RPBE)", "signs": "agree"}, "clean": {"rev-vdW-DF2": -2.99, "r²SCAN+rVV10": -3.57, "optB88-vdW": -3.0, "RPBE": -0.96}}, "rise_from_the_clean_face_eV": {"rev-vdW-DF2": 0.5, "r²SCAN+rVV10": 0.45, "optB88-vdW": 0.47, "RPBE": 0.66, "range": "0.21 eV, 40% of their mean size (0.05 eV without RPBE)", "signs": "agree"}, "entrance": "PET-MAD pressed the molecule through the layer onto the slab and lifted it off in several ways, and DFT relaxed only the highest point of the lowest one or two, with the height of its centre held and springs that keep its bonds from stretching far, which can raise it. A point whose layer then moved by over 0.8 Å is passed over, so the easiest way in may be lower. It lay 3.3 Å from the slab, and at -0.77 eV against the free molecule in rev-vdW-DF2. So no clear barrier over the gas was seen, but the potential may hide one further in.", "in_rev-vdW-DF2": {"bonded": "Ir to 3 Ir; C to 1 Ir (×2)", "bonded_on_the_clean_face": "Ir to 3 Ir; C to 1 Ir (×2)", "bonds_to_the_slab_Å": {"Ir1–Ir(s)": [2.58, 2.72, 2.73], "C16–Ir(s)": [1.98], "C18–Ir(s)": [1.97]}, "own_bonds_Å": {"C2–C6": 1.5, "Ir1–O7": 2.03, "C6–O7": 1.3, "C6–C8": 1.4, "C8–C10": 1.4, "C10–C11": 1.5, "Ir1–O15": 2.03, "C10–O15": 1.3, "Ir1–C16": 2.06, "C16–O17": 1.18, "Ir1–C18": 2.05, "C18–O19": 1.18}, "bader_charge_e": -0.0, "bader_charges_e": {"Ir1": 0.78, "C2": 0.03, "C6": 0.7, "O7": -1.05, "C8": -0.02, "C10": 0.7, "C11": 0.02, "O15": -1.05, "C16": 0.83, "O17": -1.05, "C18": 0.83, "O19": -1.06}, "work_function_eV": {"the_layer_alone": 6.11, "with_it": 5.33}, "wavenumbers_cm-1": "36i 28 54 60 70 72 92 98 107 133 152 159 183 225 236 242 259 280 413 422 434 443 452 484 497 529 530 611 645 678 791 929 943 1000 1009 1014 1017 1176 1265 1336 1348 1349 1403 1406 1415 1427 1502 1519 1818 1838 2954 2954 3006 3010 3061 3062 3119", "to_the_nearest_spectators_Å": ["H12–O(l) 2.45", "O17–O(l) 2.91", "C2–O(l) 3.15"], "structure_Å": "Ir1 0.00 0.00 2.11; C2 -1.07 3.74 3.96; H3 -0.58 4.33 3.17; H4 -2.03 4.20 4.22; H5 -0.40 3.78 4.84; C6 -1.22 2.32 3.53; O7 -0.15 1.83 2.97; C8 -2.40 1.62 3.75; H9 -3.23 2.17 4.19; C10 -2.59 0.24 3.55; C11 -3.87 -0.42 3.93; H12 -4.29 -0.93 3.05; H13 -4.60 0.29 4.34; H14 -3.66 -1.21 4.68; O15 -1.71 -0.57 3.04; C16 0.43 -2.01 2.07; O17 0.64 -2.72 2.99; C18 1.99 0.47 2.03; O19 2.76 0.58 2.92; Ir(s) -1.10 0.53 -0.16; Ir(s) 0.26 -1.85 0.11; Ir(s) 1.72 0.56 0.08; O(l) -3.83 -2.54 1.26; O(l) 0.38 -5.04 1.23; O(l) -2.49 4.40 1.23"}, "run_times": ["a search for a fragment's layers with the learned potential PET-MAD (179 atoms): 2,130 s on 16 vCPUs (AMD EPYC).", "anneals by molecular dynamics, and relaxations with a learned potential, and not DFT (158 atoms): 141 s on one shared H100.", "relaxations with a learned potential, and not DFT, 2 runs (158 to 177 atoms): 1 to 2 s each on one shared H100.", "rev-vdW-DF2 relaxation of a slab in our DFT code, 9 runs (158 to 177 atoms): 162 to 1,927 s each on 16 vCPUs (AMD EPYC, Intel Xeon).", "a run of our DFT code that needed more memory, 4 runs (158 to 177 atoms): 214 to 485 s each on 16 vCPUs (AMD EPYC, Intel Xeon).", "rev-vdW-DF2 single point on a slab in our DFT code, with a search for lower electronic states, 4 runs (158 to 177 atoms): 683 to 1,087 s each on 32 vCPUs (AMD EPYC, Intel Xeon).", "a search for a fragment's poses with the learned potential PET-MAD (169 atoms): 3,458 s on 16 vCPUs (AMD EPYC).", "a search for a fragment's poses among spectators with the learned potential PET-MAD (177 atoms): 1,438 s on 16 vCPUs (AMD EPYC).", "r²SCAN+rVV10 single point on a slab in our DFT code, with a search for lower electronic states, 3 runs (158 to 177 atoms): 910 to 1,375 s each on 16 vCPUs (AMD EPYC, Intel Xeon).", "optB88-vdW single point on a slab in our DFT code, with a search for lower electronic states, 3 runs (158 to 177 atoms): 247 to 363 s each on 16 vCPUs (AMD EPYC, Intel Xeon).", "RPBE single point on a slab in our DFT code, with a search for lower electronic states, 3 runs (158 to 177 atoms): 229 to 512 s each on 16 vCPUs (AMD EPYC, Intel Xeon).", "rev-vdW-DF2 single point on a slab in our DFT code, with a search for lower electronic states (158 atoms): 134 s on 16 vCPUs (AMD EPYC).", "rev-vdW-DF2 force constants of an adsorbate by finite differences in our DFT code, 4 runs (177 atoms): 1,717 to 5,762 s each on 16 vCPUs (AMD EPYC, Intel Xeon).", "rev-vdW-DF2 relaxation with a molecule's height held in our DFT code, with the learned potential PET-MAD choosing the steps, 2 runs (177 atoms): 1,090 to 1,191 s each on 16 vCPUs (AMD EPYC, Intel Xeon)."]}